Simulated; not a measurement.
{"formula": "Cu6Au", "space_group": "R-3m", "property": "relaxed structure and formation energy", "method": {"name": "r²SCAN", "program": "dft", "known_error": "On alloys and other crystals with few anions or none in our tests, it missed measured formation enthalpies by 0.05 eV per atom and volumes by 1.5% on average. Its competing phases and elements may have used any of our builds. Put on one zero, their energies agreed within 0.13 meV per atom in nine of ten, but about one magnetic run in fifty ended in another state."}, "notes": ["A learned potential took the relaxation's first steps, and DFT finished it. No distortion of lower symmetry was looked for, except any that an order of spins or orbitals brings, so the crystal may be unstable against one.", "The values with spin–orbit coupling rest on a further run, with no atom moved. All the others leave it out.", "The hull is built from a list of measured and predicted phases of these elements, in the same method. Most of those were relaxed by a learned potential and then loosely by DFT, which in a few left the potential's cell as it was.", "In our tests the cohesive energies of 22 transition metals missed by 0.4 eV per atom on average, and a compound carries its elements' errors in proportion.", "The states at the Fermi level are averaged over about 0.1 eV.", "A label such as Cu1 counts that element's sites, in the structure's order.", "The formation energy is relative to fcc Cu and fcc Au.", "Our list of phases has no other structure of this formula, so none was compared."], "caution": "Some of these results are doubtful; see the notes after them.", "values": {"formation_energy_eV_per_atom": 0.026, "energy_above_hull_meV_per_atom": 49, "cohesive_energy_eV_per_atom": 3.8, "band_gap_eV": 0.0, "states_at_fermi_level_per_eV_per_atom": 0.3, "unenhanced_sommerfeld_coefficient_mJ_per_K2_per_mol_of_atoms": 0.7, "density_g_per_cm3": 11.02, "volume_Å3_per_atom": 12.44, "magnetic_order": "none", "formation_energy_with_spin_orbit_eV_per_atom": 0.018, "band_gap_with_spin_orbit_eV": 0.0, "states_at_fermi_level_with_spin_orbit_per_eV_per_atom": 0.3, "dimensions_of_bonding": 3, "is_polar": false, "nearest_neighbours_Å": {"Cu–Cu": 2.4, "Cu–Au": 2.56}, "neighbours": {"Cu1": "13 Cu (7 at 2.40 to 2.52 and 6 at 2.87 to 2.88 Å) and 1 Au at 2.58 Å", "Cu2": "8 Cu at 2.40 to 2.87 Å and 3 Au at 2.56 Å", "Cu3": "11 Cu at 2.49 to 2.88 Å and 3 Au at 2.94 Å", "Au": "14 Cu (6 at 2.56, 2 at 2.58 and 6 at 2.94 Å)"}, "lowest_mixture_of_other_formulas": [{"formula": "Cu3Au", "space_group": "Pm-3m", "share_of_atoms": 0.571, "formation_energy_eV_per_atom": -0.041, "structure_is_from": "the Materials Project"}, {"formula": "Cu", "share_of_atoms": 0.429}], "energy_above_that_mixture_meV_per_atom": 49}, "structure": {"cell": {"a": 4.111, "c": 17.85}, "sites": [["Cu", "6c", 0, 0, 0.1448], ["Cu", "6c", 0, 0, 0.2794], ["Cu", "6c", 0, 0, 0.4302], ["Au", "3a", 0, 0, 0]], "relaxed_in": "r²SCAN", "before_relaxation": {"source": "a calculated one from the Alexandria database", "space_group": "R-3m", "cell": {"a": 4.169, "c": 18.083}, "sites": [["Cu", "6c", 0, 0, 0.1449], ["Cu", "6c", 0, 0, 0.28], ["Cu", "6c", 0, 0, 0.4301], ["Au", "3a", 0, 0, 0]]}}, "notes_on_the_results": {"notes": ["In a separate calculation of its elastic constants at 0 K, a strain lowered the structure's energy, so it came out mechanically unstable. These values are for it undistorted.", "The relaxed crystal is itself among the listed phases, one from Alexandria.", "No lower state came from starting with parallel spins."]}, "run_times": {"relaxation_and_ground_state": ["r²SCAN single point, 5 runs (7 atoms): from 5 s (108 k-points, spin-polarised) to 8 s (1,323 k-points) on 4 vCPUs, summing to 33 s.", "r²SCAN relaxation, 2 runs (7 atoms, 5 steps): 14 s (500 k-points) and 34 s (1,323 k-points) on 4 vCPUs (Intel Xeon).", "r²SCAN single point with band energies (7 atoms, 500 k-points, bands at 264 k-points): 32 s on 4 vCPUs (Intel Xeon).", "r²SCAN single point with density of states (7 atoms, 196 k-points, 1,568-point k-mesh for the density of states): 16 s on 4 vCPUs (Intel Xeon).", "r²SCAN+SOC single point with density of states (7 atoms, 196 k-points, 1,568-point k-mesh for the density of states): 28 s on 4 vCPUs (Intel Xeon 6975P-C).", "Together these used 10 vCPU-minutes."]}}